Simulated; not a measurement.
{"formula": "PtCu2Au5", "space_group": "Pbam", "property": "plasma frequency and Fermi velocity", "method": {"name": "r²SCAN", "program": "The DFT code and BoltzTraP2 26.3.1", "known_error": "In our tests on 28 metals, its plasma frequencies missed the measured ones by 13% in the median and were mostly too high, most of all in the magnets Fe and FeSn, at 1.7 and 2.6 times the measured."}, "notes": ["BoltzTraP2 interpolated the bands from 2525 irreducible k-points. The sums over the Fermi surface are at 300 K, without spin–orbit coupling. The plasma frequency is Drude's, unscreened. All electrons are taken to have one mean free path λ, which isn't calculated. Correlations that make electrons heavier are left out."], "structure": {"cell": {"a": 5.648, "b": 11.279, "c": 3.973}, "sites": [["Pt", "2a", 0, 0, 0], ["Cu", "4h", 0.2445, 0.1211, 0.5], ["Au", "2c", 0, 0.5, 0], ["Au", "4g", 0.0042, 0.2487, 0], ["Au", "4h", 0.2464, 0.8759, 0.5]], "relaxed_in": "r²SCAN", "starting_structure": "a calculated one from the Alexandria database"}, "values": {"plasma_frequency_eV": 6.13, "rms_fermi_velocity_1e5_m_per_s": 8.7, "resistivity_times_mean_free_path_1e-16_ohm_m2": 12.6, "lowest_plasma_frequency_eV": 5.95, "highest_plasma_frequency_eV": 6.24, "resistivity_times_mean_free_path_along_best_axis_1e-16_ohm_m2": 11.7, "resistivity_times_mean_free_path_along_worst_axis_1e-16_ohm_m2": 13.4}, "ground_state": {"method": "r²SCAN", "program": "dft", "energy_above_hull_meV_per_atom": 26, "magnetic_order": "none"}, "notes_on_the_results": {"notes": ["The plasma frequency is 6.24 eV along c, 6.21 along b and 5.95 along a, with a root mean square of 6.13. On their own k-mesh, these sums have 0.30 states per eV and atom at the Fermi level.", "The resistivity times λ is 11.7 × 10⁻¹⁶ Ω m² along c, 12.8 along b and 13.4 along a, with a harmonic mean of 12.6."]}, "run_times": {"this_property": ["r²SCAN single point with band energies, 13 runs (16 atoms, 180 k-points): from 14 s (bands at 159 k-points) to 97 s (bands at 632 k-points) on 16 vCPUs, summing to 14 min.", "BoltzTraP2, band interpolation and Boltzmann transport, 5 runs (16 atoms, 6 bands): from 9 s (64 irreducible k-points) to 57 s (2,525 irreducible k-points) on 4 vCPUs (AMD EPYC), summing to 1.9 min.", "Together these used 3.7 vCPU-hours."]}}